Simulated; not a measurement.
{"formula": "BaAuSF", "space_group": "Cmme", "property": "point defect", "of": {"defect": "N on S's site"}, "method": {"name": "r²SCAN supercell at one k-point, searched from several starting structures in PBEsol, corrected for its size, and set against HSE06's band edges", "program": "VASP 6.6.1, with our DFT code for the band edges and the permittivity, and pydefect 0.10.1 for the correction", "known_error": "Twenty-four acceptors' levels were 0.26 eV from measured ones on average, and mostly too deep; formation energies were 0.5 eV off for Schottky and Frenkel pairs, nearly all in halides, and a like calculation of neutral oxygen vacancies was 0.8 eV off."}, "notes": ["Charges from +1 to −1 were calculated, in a supercell of 48 atoms whose images lie 9.9 Å apart. There, at one mean-value k-point, away from Γ, VASP relaxed nine defect structures with PBEsol, and then, with r²SCAN, the best at each charge that the defect held. A relaxation stops, often at its first step in the second functional, once it is predicted to gain under 4 meV more in the first or 8 meV in the second, and that gain is counted. One that runs out of steps may have up to 50 meV left. The size correction (after Kumagai and Oba) uses a static permittivity of 10.0 to 11.9 by axis.", "F₂ and N₂ are taken as no richer than at 1000 K and 1 bar, and all else is at 0 K.", "Only the nearest neighbours are listed, so longer bonds may be left out.", "The remaining notes are on the crystal's structure and ground state.", "In our tests on compounds of Rh, Ir, Pd, Pt or Au with oxygen or a halogen, the gap in r²SCAN was typically 30 to 50% narrower than HSE06's, which may itself be too wide.", "With spin–orbit coupling a gap in r²SCAN is usually too narrow, so it needn't be nearer the real one than the gap without."], "structure": {"cell": {"a": 6.247, "b": 6.217, "c": 9.185}, "sites": [["Ba", "4g", 0, 0.25, 0.3389], ["Au", "4e", 0.25, 0.25, 0], ["S", "4g", 0, 0.25, 0.8078], ["F", "4b", 0.25, 0, 0.5]], "relaxed_in": "r²SCAN", "starting_structure": "a guess, made by putting other elements into another crystal's structure, and relaxing or resizing it with learned potentials"}, "values": {"host_band_gap_eV": 2.36, "stable_charges": [0, -1], "transition_levels": [{"charges": "0/-1", "above_valence_band_eV": 1.27, "below_conduction_band_eV": 1.08}], "formation_energy_with_fermi_level_at_valence_band_top_eV": {"+1": 4.17, "0": 3.68, "-1": 4.96}, "formation_energy_with_fermi_level_in_mid_gap_eV": 3.68, "growth_for_these_energies": {"favours_the_defect": "most", "chemical_potentials_from_elements_at_0_K_eV": {"N": -1.03, "S": -0.83}, "in_equilibrium_with": ["elemental Au", "N₂ gas at 1000 K and 1 bar", "solid BaF₂ from the Materials Project", "solid BaS from the Materials Project"]}, "unpaired_electrons": {"0": 1, "-1": 0}, "capture_of_a_carrier": {"charge_before": -1, "captures": "hole", "zero_phonon_line_eV": 1.27, "relaxation_energy_eV": 0.42, "mean_phonon_energy_meV": 23, "huang_rhys_factor": 18.2, "classical_barrier_to_nonradiative_capture_eV": 0.44, "emission_peak_if_radiative_eV": 0.86, "emission_width_at_300_K_eV": 0.36}}, "ground_state": {"method": "r²SCAN", "program": "our DFT code", "energy_above_hull_meV_per_atom": 0, "magnetic_order": "none"}, "notes_on_the_results": {"notes": ["Aligned by the mean electrostatic potential, HSE06's valence-band top lies 0.37 eV below r²SCAN's, and its conduction-band bottom 0.08 eV above r²SCAN's, whose gap is 1.91 eV with the supercell's settings. These values leave out spin–orbit coupling, which narrows the ground state's gap by 0.19 eV. Unless it is said below, a deep level stays put while those edges move, so its depth changes by that edge's shift.", "No positive state was found to be stable in the gap (though the crossing (+1/0) lies only 0.49 eV inside the valence band).", "At a charge of −1, it has 2 Au at 2.07 Å, where S had 2 Au at 2.36 Å. At a charge of 0, with one unpaired electron and 74% of the atoms' spin on one N, it has 2 Au at 2.02 Å, where S had 2 Au at 2.36 Å, and lies 0.3 Å off the site.", "At a charge of −1 the defect can capture a hole from the valence-band top, which frees 1.27 eV. The atoms then move, by 4.8 amu^½ Å in mass-weighted distance, and give 0.42 eV to phonons, so the emission peaks at 0.86 eV. Of that relaxation, 0.21 eV is the correction for the cell's size, mostly for the ions' polarisation beyond it. The motion and its forces are only those within the cell. By the forces that set off that motion, the phonons' mean energy is 23 meV, and so the Huang–Rhys factor is 18. That makes the band 0.23 eV wide at half its height in the cold, and 0.36 eV at 300 K. The two states' parabolas cross 0.44 eV up, which is the classical barrier to capture without light. Any error in HSE06's gap passes into these energies. Stiff modes rule the phonons' mean energy, so the Huang–Rhys factor is a lower bound. In our tests in GaN, this method's emission peaks were 0.15 to 0.9 eV too low."]}, "run_times": {"this_property": ["Our DFT code, HSE06 single point with band energies (8 atoms, 75 k-points, bands at 2 k-points): 29 s on 16 vCPUs (AMD EPYC).", "Our DFT code, r²SCAN single point with band energies (8 atoms, 128 k-points, bands at 4 k-points): 15 s on 4 vCPUs (Intel Xeon).", "Our DFT code, r²SCAN DFPT Γ-point phonons, permittivity and Born charges with their ground state (8 atoms, 72 k-points, further k-points of its own for the field's response): 55 s on 16 vCPUs (AMD EPYC).", "pydefect, finite-size charge corrections, 9 runs: 2 s each on 4 vCPUs (Intel Xeon), summing to 18 s.", "Its runs, timed or not, include those on the perfect crystal, and any on an element, but not those behind its hull of competing phases."]}}